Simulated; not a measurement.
{"formula": "RbMgAsI6", "space_group": "P312", "property": "point defect", "of": {"defect": "As on Mg's site"}, "method": {"name": "r²SCAN+rVV10 supercell at one k-point, searched from several starting structures in PBEsol, corrected for its size, and set against HSE06's band edges", "program": "VASP 6.6.1, with our DFT code for the band edges and the permittivity, and pydefect 0.10.1 for the correction"}, "notes": ["Charges from +3 to −3 were calculated, in a supercell of 54 atoms whose images lie 12.9 Å apart. There, at one mean-value k-point, away from Γ, VASP relaxed 23 defect structures with PBEsol, and then, with r²SCAN+rVV10, the best at each charge that the defect held. A relaxation stops, often at its first step in the second functional, once it is predicted to gain under 4 meV more in the first or 8 meV in the second, and that gain is counted. One that runs out of steps may have up to 50 meV left. The size correction (after Kumagai and Oba) uses a static permittivity of 5.6 to 13.1 by axis.", "Only the nearest neighbours are listed, so longer bonds may be left out.", "The remaining notes are on the crystal's structure and ground state.", "The gap of a halide in r²SCAN+rVV10 is typically 25 to 35% too narrow, by our tests.", "With spin–orbit coupling a gap in r²SCAN+rVV10 is usually too narrow, so it needn't be nearer the real one than the gap without."], "caution": "Some of these results are doubtful; see the notes after them.", "structure": {"cell": {"a": 7.432, "c": 7.933}, "sites": [["Rb", "1a", 0, 0, 0], ["Mg", "1d", "1/3", "2/3", 0.5], ["As", "1f", "2/3", "1/3", 0.5], ["I", "6l", 0.3695, 0.003, 0.7104]], "relaxed_in": "r²SCAN+rVV10", "starting_structure": "a calculated one from the Alexandria database"}, "values": {"stable_charges": null, "transition_levels": null, "formation_energy_with_fermi_level_at_valence_band_top_eV": null, "formation_energy_with_fermi_level_in_mid_gap_eV": null}, "ground_state": {"method": "r²SCAN+rVV10", "program": "our DFT code", "energy_above_hull_meV_per_atom": 56, "magnetic_order": "none"}, "notes_on_the_results": {"notes": ["The band edges are HSE06's, by our DFT code, 3.2 eV apart. Aligned by the mean electrostatic potential, HSE06's valence-band top lies 0.28 eV below r²SCAN+rVV10's, and its conduction-band bottom 0.22 eV above r²SCAN+rVV10's, whose gap is 2.71 eV with the supercell's settings. These values leave out spin–orbit coupling, which narrows the ground state's gap by 0.27 eV. Unless it is said below, a deep level stays put while those edges move, so its depth changes by that edge's shift.", "The defect's levels aren't settled, since at a charge of −2 and −3 the whole cell rearranged. Started from the same rearrangement, the perfect supercell gains nothing that matters in PBEsol, so the rearrangement is the defect's own, and reaches too far for this cell.", "The study goes on without counting those runs of the defect, so none of the numbers below is settled. That leaves no calculated state at a charge of −2 and −3, though one there may be stable. It may lie far lower, so any formation energy below may be far too high, and any charge beyond those that were calculated is a guess. As the Fermi level rises through the gap, the defect's charge goes from +1 to 0, then −1. (+1/0) lies 2.10 eV above the valence-band top and 1.12 eV below the conduction-band bottom. (0/−1) lies 2.30 eV above the valence-band top and 0.92 eV below the conduction-band bottom.", "At a charge of +1, it has 6 I at 2.88 Å, where Mg had 6 I at 2.90 Å. At a charge of 0, with one unpaired electron and 58% of the atoms' spin on one As, it has 6 I at 2.80 to 3.36 Å, where Mg had 6 I at 2.90 Å. At a charge of −1, it has 3 I at 2.72 to 2.83 Å, where Mg had 6 I at 2.90 Å (of which 3 I are now 4.02 to 4.10 Å away), and lies 1.9 Å off the site, and 5 I atoms have moved 0.6 to 0.8 Å off their sites.", "Formation energy, not settled: 0.55 eV with the Fermi level in mid-gap (−1.06 eV at the valence-band top and 0.12 eV at the conduction-band bottom), with chemical potentials, counted from the elements at 0 K, of 0.00 eV for As and −3.14 eV for Mg, in equilibrium with elemental As, solid AsI₃ from the Materials Project and solid MgI₂ from the Materials Project. By these energies the crystal can't form from I₂ at 1000 K and 1 bar (−1.06 eV for I), so, of the growths that its competing phases allow, the one that needs the least of that gas is taken, whether or not it is the best. Where the energy is below zero, the defect would form until it had moved the Fermi level. These energies put the crystal 56 meV per atom above its competing phases of other formulas, so it is taken as level with them, which narrows the chemical potentials' range or fixes them.", "At a charge of 0 the defect can capture a hole from the valence-band top, which frees 2.10 eV. Its luminescence isn't settled, since its levels aren't, so these numbers are only for information. The atoms then move, by 12.4 amu^½ Å in mass-weighted distance, and give 1.02 eV to phonons, so the emission peaks at 1.08 eV. Of that relaxation, 0.20 eV is the correction for the cell's size, mostly for the ions' polarisation beyond it. The motion and its forces are only those within the cell. By the forces that set off that motion, the phonons' mean energy is 9 meV, and so the Huang–Rhys factor is 110. That makes the band 0.23 eV wide at half its height in the cold, and 0.54 eV at 300 K. The two states' parabolas cross 0.28 eV up, which is the classical barrier to capture without light. Any error in HSE06's gap passes into these energies.", "At a charge of −2 and −3 at least one starting structure didn't settle, or rearranged the whole cell, and is left out.", "These further numbers aren't settled. States at a charge of −2 and −3 aren't counted, since the whole cell rearranged. If they are counted, then by r²SCAN+rVV10's own states, at +1, 0, −1, −2 and −3, (0/−2) lies 0.99 eV below the conduction-band bottom, and (−2/−3) lies 0.79 eV below the conduction-band bottom."], "on_the_method": {"known_error": "This sort of defect wasn't checked systematically, but donors' levels deeper than 0.1 eV were 0.4 eV from measured ones on average, and anion vacancies' 0.6 eV; formation energies were 0.5 eV off for Schottky and Frenkel pairs, nearly all in halides, and a like calculation of neutral oxygen vacancies was 0.8 eV off."}}, "run_times": {"this_property": ["Our DFT code, r²SCAN single point, 2 runs (9 atoms): 11 s (3×3×3 k-mesh) and 23 s (5×5×5 k-mesh) on 4 vCPUs (Intel Xeon).", "Our DFT code, r²SCAN single point with band energies, 4 runs (9 atoms): from 13 s (4×4×4 k-mesh, bands at 4 k-points) to 30 s (3×3×3 k-mesh, bands at 36 k-points) on 4 vCPUs (Intel Xeon), summing to 1.7 min.", "Our DFT code, HSE06 single point with band energies (9 atoms, 3×3×3 k-mesh, bands at 4 k-points): 74 s on 16 vCPUs (Intel Xeon).", "Our DFT code, r²SCAN DFPT Γ-point phonons, permittivity and Born charges with their ground state (9 atoms, 4×4×4 k-mesh, further k-points of its own for the field's response): 75 s on 16 vCPUs (Intel Xeon).", "pydefect, finite-size charge corrections, 26 runs: 2 to 3 s each on 4 vCPUs (AMD EPYC), summing to 64 s.", "Its runs, timed or not, include those on the perfect crystal, and any on an element, but not those behind its hull of competing phases."]}}